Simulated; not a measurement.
{"formula": "HfTiAu6", "space_group": "Pmm2", "property": "magnetocrystalline anisotropy and orbital moments", "method": {"name": "r²SCAN with spin–orbit coupling, in the projected form, by second variation, summed by tetrahedra", "program": "dft", "known_error": "On 20 ferromagnetic metals in our tests, given their measured structures and orders, it had the measured easy direction for 16 and the anisotropy constant within a factor of two for 10, but another order can reverse its sign. r²SCAN has no unique form for spins that can tilt. On 60 random magnets with small cells, in the DFT code but with smearing, older PAW data and coarser k-meshes, the spin–orbit part in its multicollinear form, which we trust less, differed from the projected form's by a median of 21%, and had the other sign for 6. In the projected form, second variation came within 10% of self-consistent runs for 56 of the 58 of those that had both."}, "notes": ["With so heavy an element, second variation can be a third off a self-consistent result.", "The anisotropy is for 0 K, and includes the dipolar energy. We haven't tested the orbital moments against measurements."], "caution": "The crystal's structure or ground state is in some doubt; see the notes after the results.", "values": {"anisotropy_constant_MJ_per_m3": 0.05, "anisotropy_energy_meV_per_magnetic_atom": 0.044, "easy_axis": "c", "hard_axis": "a", "direction_is_clear_of_the_k_point_error": false, "orbital_moments_μB": {"spins along c": {"Hf": -0.003, "Ti": -0.002}, "spins along b": {"Hf": 0.0, "Ti": 0.006}}}, "structure": {"cell": {"a": 4.773, "b": 5.991, "c": 4.884}, "sites": [["Hf", "1a", 0, 0, 0], ["Ti", "1d", 0.5, 0.5, 0.3224], ["Au", "1b", 0, 0.5, 0.0117], ["Au", "1c", 0.5, 0, 0.3212], ["Au", "2g", 0, 0.2553, 0.4982], ["Au", "2h", 0.5, 0.2549, 0.828]], "relaxed_in": "r²SCAN", "starting_structure": "a calculated one from the Open Quantum Materials Database"}, "ground_state": {"method": "r²SCAN", "program": "dft", "energy_above_hull_meV_per_atom": 26, "magnetic_order": "ferromagnetic", "kind_of_order_is_decided_in_this_method": false}, "notes_on_the_results": {"notes": ["Spin–orbit coupling is added to the collinear state by second variation. In r²SCAN the spin moments within atomic spheres are Ti 0.39 μB.", "The easiest direction comes out as c. Spins along b cost 0.044 meV per magnetic atom more, and along a, the hardest, 0.061. The barrier between the first two is K = 0.050 MJ/m³, to within about 0.056 from the k-points and how they are summed. K is too near its error, so which direction is easier isn't settled.", "In meV per magnetic atom, the energy along b less that along c is made of +0.0352 from spin–orbit coupling in second variation with smearing, +0.0085 from removing the smearing and +0.0000 from the dipolar fields between the atoms (without a sample's shape). Half the change in each element's spin–orbit energy is Hf −0.0412, Ti +0.0144, Au +0.0360. That splits what two elements cause together equally between them, and would add up to the first part if second order were exact. Here the shares add up to +0.0092, which is far from it, so they are at best a rough guide to which element causes the anisotropy.", "Orbital moments are means over a site's atoms, projected on orthogonalised (Löwdin) atomic orbitals, in second variation, and positive where parallel to the atom's spin.", "The dipolar part is summed over the spin density of the run without spin–orbit coupling. It leaves out each atom's field on itself, taking an atom to be all the points that lie nearest to it.", "In its projected form, r²SCAN sees the spin density only along the direction that is being tested, so a tilt of the spins away from that direction has no exchange field.", "By the DFT code's own check, second variation's spin–orbit part may be off even in sign, through terms of higher order in the coupling or too coarse a k-mesh.", "The finest k-mesh has 6,912 points. The directions' energies are summed on it by tetrahedra, which have no smearing but converge more slowly with the k-mesh. The density, the spin and orbital moments and the elements' shares have a Gaussian smearing of 0.1 eV. The PAW data and the cutoff, of 462 eV, are the defaults of the DFT code.", "The remaining notes are on the crystal's structure and ground state.", "The magnetic order is undecided, since the lowest states are too close to rank with confidence. DFT often gives a metal weak moments that the real one lacks, so this one's may not be real."]}, "run_times": {"this_property": ["r²SCAN single point (8 atoms, 256 k-points, spin-polarised): 22 s on 8 vCPUs (Intel Xeon).", "NumPy and SciPy, dipolar sum over the spin density: 2 s on 8 vCPUs (Intel Xeon).", "r²SCAN single point with force-theorem magnetic anisotropy, continued from the converged state, 2 runs (8 atoms, 256 k-points, spin-polarised): 3.5 min (2,048-point k-mesh for the non-self-consistent bands) and 7.2 min (6,912-point k-mesh for the non-self-consistent bands) on 8 vCPUs (Intel Xeon).", "Together these used 89 vCPU-minutes."]}}